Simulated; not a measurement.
{"formula": "Sr8Ni", "space_group": "Fm-3m", "property": "magnetic moments under pressure", "method": {"name": "r²SCAN, from cells of slightly less and more volume with the shape and atoms relaxed, at 0 K", "program": "dft", "known_error": "In our tests of r²SCAN on three strongly magnetic metals, the net moment's fall with pressure was within 12% of the measured one in two of them, but three times too small in YFe₂, and in 29 crystals whose d ln m/d ln V was 1 or more, another meta-GGA found no magnetic order in half, and typically differed by a factor of two in the rest."}, "notes": ["The remaining notes are on the crystal's structure and ground state.", "r²SCAN can give a metal moments that are too large, or that the real one lacks, and can choose the wrong order."], "caution": "Some of these results are doubtful; see the notes after them.", "structure": {"cell": {"a": 12.17}, "sites": [["Sr", "8c", 0.25, 0.25, 0.25], ["Sr", "24e", 0.2431, 0, 0], ["Ni", "4a", 0, 0, 0]], "relaxed_in": "r²SCAN", "starting_structure": "a guess, made by putting other elements into another crystal's structure, and relaxing or resizing it with learned potentials"}, "values": {"log_moment_slope_with_log_volume": null, "hydrostatic_bulk_modulus_GPa": 13.0}, "ground_state": {"method": "r²SCAN", "program": "dft", "energy_above_hull_meV_per_atom": 12, "magnetic_order": "ferromagnetic", "kind_of_order_is_decided_in_this_method": false}, "notes_on_the_results": {"notes": ["With 2% less and more volume (steps of 0.02 in ln V), and the shape and atoms relaxed, in the same magnetic order, the pressure changes by +0.26 and −0.26 GPa, which is a bulk modulus of 13.0 GPa.", "The integral of the spin density's size, which is 0.28 μB per atom, changes by −8.12% when squeezed and by +1.90% when stretched. Those make no single slope, as where the spin state changes. The squeezed side alone gives a d ln m/d ln V of 4.06 and the stretched side 0.95, and neither counts as a result.", "The remaining notes are on the crystal's structure and ground state.", "The magnetic order is undecided, since a rougher run with opposed spins, which are slight within the atomic spheres, ended near or below parallel spins and wasn't followed up."]}, "run_times": {"this_property": ["r²SCAN relaxation in a fixed cell, 3 runs (9 atoms, 6×6×6 k-mesh, spin-polarised, 3 steps): 30 to 35 s each on 16 vCPUs (AMD EPYC), summing to 98 s."]}}